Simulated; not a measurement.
{"formula": "La3Te4", "space_group": "I-43d", "property": "surface energy and work function", "of": {"face": "(2 1 1)", "terminations": ["Te, with Te at 0.60 Å and La at 1.09 Å beneath it as cut", "Te, with La at 1.19 Å beneath it as cut"]}, "method": {"name": "r²SCAN+rVV10 on a slab", "program": "dft", "known_error": "In our r²SCAN tests, work functions were 0.2 eV too low on average and up to 0.7 (37 faces of 16 crystals), and five elements' mean surface energies within 21% of measurement; compounds' are untested."}, "notes": ["The surface stress is rough: in our test on one face of a metal, it went from 0.8 to 1.9 N/m with the mesh and the thickness.", "The cut parts a slightly buckled plane of atoms, and a face that ends in the whole plane can have very different values.", "The cut breaks 17.5 La–Te (3.26 to 3.43 Å) bonds per nm², for the two new faces together.", "The slab's two sides differ, so its energy and stress are their means, and any pair of numbers is in the order of the terminations.", "The slab is bare and stoichiometric. A learned potential (PET-OMat) chose its cut and starting positions, from which r²SCAN+rVV10 relaxed it, with its middle held. A reconstruction may have been missed, and no other thickness was tried.", "The values leave out spin–orbit coupling."], "values": {"mean_surface_energy_J_per_m2": 0.66, "work_function_eV": [4.1, 3.39], "mean_tensile_surface_stress_averaged_over_directions_N_per_m": 0.7, "outer_atoms_move_out_from_slab_middle_A": [{"Te": -0.1}, {"Te": -0.06}]}, "structure": {"cell": {"a": 9.657}, "sites": [["La", "12a", 0.375, 0, 0.25], ["Te", "16c", 0.0755, 0.0755, 0.0755]], "relaxed_in": "r²SCAN+rVV10", "starting_structure": "a measured one from the Crystallography Open Database", "slab": {"atoms": 42, "thickness_A": 11.8, "surface_cell": {"a": 8.36, "b": 13.66, "gamma": 90.0}}}, "ground_state": {"method": "r²SCAN+rVV10", "program": "dft", "energy_above_hull_meV_per_atom": 1, "magnetic_order": "none"}, "notes_on_the_results": {"notes": ["Another cut of this face gives 0.69 J/m², as the mean of its two sides."]}, "run_times": {"this_property": ["The learned potential PET-OMat, first guess at the structure, which DFT may not use (14 atoms): 8 s on 4 vCPUs (AMD EPYC).", "The learned potential PET-OMat, screening and relaxations of candidate slabs, 3 runs (at most 112 atoms): from 69 s (1 face) to 4.6 min (9 faces) on 16 vCPUs (AMD EPYC), summing to 7.9 min.", "r²SCAN+rVV10 relaxation in a fixed cell, 8 runs (cell with vacuum): from 78 s (28 atoms, 25 k-points, 5 steps) to 5.0 min (56 atoms, 15 k-points, 6 steps) on 16 vCPUs (AMD EPYC), summing to 20 min.", "r²SCAN+rVV10 single point, 12 runs: from 57 s (14 atoms, 504 k-points) to 4.4 min (28 atoms, 280 k-points) on 16 vCPUs (AMD EPYC), summing to 27 min.", "Together these used 15 vCPU-hours.", "These runs were for 8 cuts of its faces together."]}}